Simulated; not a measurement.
{"material": "amorphous SiO₂/largely crystalline HfO₂ with an oxide layer of 75% Th and 25% Ge", "family": "dipole layers between amorphous silica and largely crystalline hafnia", "design": {"dopant": "Ge", "codopant": "Th", "share": 75}, "added_cations_1e14_per_cm2": {"Ge": 1.81, "Th": 5.44}, "method": "Learned potentials made this structure. NEP89 quenched the two films, and PET-MAD relaxed them, and then, with every mass set to 25 u, melted the middle of the stack at 5000 K, held it at 3200 K for 4.5 ps, cooled it to 1400 K in 9 ps and then to 100 K, and relaxed it. r²SCAN at 500 eV (PAW, Γ point, dipole correction) then relaxed it for up to 12 steps, towards 0.12 eV/Å. Atoms tagged 0 stayed where the potentials put them, and those tagged 2 moved as one body. The undoped stacks' and crystalline oxides' values were calculated beforehand in the DFT code, with the same PAW files. A threshold shift is the vacuum step of a blank, which is the same stack with a layer of HfO₂, less this stack's.", "check_against_measurements": "This method missed its check: for six elements, differences between mean shifts were 0.32 V off, where 0.25 was allowed and predicting no change gives 0.44. That supports a large change's direction, and not its size. The other quantities are unchecked. No measured shift was compared for Ge. No measured shift was compared for Th.", "limits": "There is no silicon channel, gate metal or fixed charge, and the layer was put at the interface by hand. The potentials have no explicit long-range electrostatics. PET-MAD's energies favour large dipoles more than r²SCAN's do, so it probably exaggerates differences between layers. The slab's free faces can set its gap. The melt's height is fixed by an assumed volume for each oxide, which the added thickness mostly repeats.", "note": "This is one small glass. Its step scatters from glass to glass by 0.6 to 1.2 V, depending on the layer, so only the mean of many is a prediction. A state's shares are as the DFT code divides it among the atoms, and another division would give other shares.", "zero_of_the_shifts": "The blank only adds HfO₂ to HfO₂, which should shift nothing, yet its vacuum step lies 0.26 ± 0.05 V from that of the stack with no layer, for an unknown cause. So the zero of these shifts is unsure by about that much, and those from the blank were mostly more negative than the measured ones.", "threshold_shift_of_all_cells_V": {"mean": -0.305, "standard_error": 0.062, "cells": 126, "mean_from_the_stack_with_no_layer": -0.036}, "r2SCAN": {"vacuum_step_hafnia_less_silica_eV": 0.122, "slab_gap_eV": 2.774, "highest_filled_state_shares": {"O": 0.92, "Si": 0.0, "Hf": 0.03, "Th": 0.05, "Ge": 0.0}, "lowest_empty_state_shares": {"O": 0.53, "Si": 0.47, "Hf": 0.0, "Th": 0.0, "Ge": 0.0}, "threshold_shift_V": -1.492, "largest_force_left_eV_per_angstrom": 0.311, "dopants": {"Ge": {"effective_coordination_number": 4.57, "oxygen_bond_angstrom": 1.826, "share_of_its_oxygens_on_Si": 0.1, "share_of_its_oxygens_on_Hf": 0.8}, "Th": {"effective_coordination_number": 5.77, "oxygen_bond_angstrom": 2.344, "share_of_its_oxygens_on_Si": 0.26, "share_of_its_oxygens_on_Hf": 0.67}}, "Si_O_Si_bridges": 43, "oxygens_on_one_Si": 9, "O_O_bonds": 0}, "structure_from_the_learned_potentials": {"cell_angstrom": [10.5, 10.5, 29.0], "elements": "O O Si O O O O Si Si O O Si O O O Si O O Si Si Si O O Si O O O Si O O Si Si O O O O O Si Si O O O Si Si O O Si O O Si O O O O O O O O O Si O Si Si O O O O Si Si O O Si Hf O O O Hf Hf O O O Hf O Hf O Hf Hf O O Hf Hf O O O O Hf O O O O Hf Hf O Hf Hf O O O O O O O O O Hf Hf Hf Hf O O O O O Hf O O Hf O O O O Hf O O O Hf Hf O O O Hf O O O O O Th O O O O O O O Th Ge Th Th O Th Th O O Ge O O O O", "tags": "100010111010110001101101111100110011101101010001000101011110010100001000112212121111212222222122211212122112112211121222122111111112122211221221111111111111111111111111", "positions_angstrom": [[9.391, 2.047, 10.623], [0.514, 7.755, 7.815], [7.578, 5.099, 5.853], [5.448, 2.96, 7.208], [10.036, 10.006, 10.665], [6.96, 9.418, 5.636], [10.21, 4.326, 11.209], [9.551, 3.018, 11.922], [2.612, 0.51, 9.333], [1.35, 4.02, 5.269], [0.14, 2.449, 12.974], [0.034, 3.964, 6.253], [1.228, 1.34, 9.475], [8.619, 0.47, 12.721], [3.249, 5.728, 5.499], [6.077, 6.374, 8.107], [7.47, 6.648, 5.28], [9.759, 6.24, 9.457], [10.204, 0.928, 9.864], [3.808, 7.034, 6.263], [4.179, 4.791, 10.924], [6.886, 6.424, 13.818], [5.039, 7.69, 5.435], [7.476, 7.183, 12.548], [8.099, 3.407, 12.461], [5.295, 8.865, 9.548], [4.36, 3.9, 9.556], [5.441, 7.451, 10.48], [6.71, 7.757, 7.54], [0.316, 5.029, 7.445], [6.548, 9.795, 9.181], [2.402, 9.515, 12.16], [4.504, 6.445, 7.637], [2.979, 3.756, 7.34], [0.771, 4.92, 14.713], [2.851, 10.482, 10.859], [2.796, 8.674, 15.578], [4.164, 3.02, 8.164], [9.765, 5.839, 11.028], [3.219, 7.516, 18.417], [4.05, 3.232, 5.016], [1.842, 6.264, 9.447], [5.555, 2.891, 5.601], [3.18, 10.157, 14.938], [9.461, 0.794, 8.447], [3.743, 1.508, 8.573], [9.966, 0.881, 6.918], [7.535, 9.914, 10.379], [0.534, 10.145, 6.605], [2.902, 4.169, 5.749], [2.411, 9.718, 8.345], [6.444, 6.471, 9.648], [6.595, 4.036, 5.089], [5.072, 4.376, 12.157], [0.008, 2.388, 6.641], [0.48, 5.572, 20.039], [6.124, 7.84, 11.845], [4.205, 6.428, 10.518], [2.614, 8.011, 11.506], [0.559, 6.25, 8.456], [9.084, 4.483, 5.688], [8.717, 9.842, 11.64], [1.488, 8.949, 7.259], [2.626, 5.027, 11.54], [8.576, 0.774, 6.108], [6.12, 1.372, 5.426], [6.996, 5.216, 7.389], [7.029, 0.372, 6.362], [2.036, 6.551, 11.065], [2.605, 8.134, 6.373], [6.599, 0.377, 7.987], [6.583, 7.89, 5.916], [2.043, 5.716, 18.491], [3.03, 9.142, 20.387], [6.651, 5.58, 23.975], [1.732, 0.332, 22.169], [9.834, 3.932, 19.743], [2.843, 9.079, 22.451], [3.24, 3.705, 18.313], [9.509, 3.831, 21.971], [3.169, 3.023, 15.835], [4.356, 3.634, 19.969], [5.939, 3.987, 18.713], [9.758, 4.537, 16.067], [4.209, 2.082, 23.94], [1.748, 9.063, 18.68], [0.257, 0.329, 23.557], [4.262, 0.333, 21.975], [9.458, 2.082, 23.931], [2.846, 2.082, 22.46], [8.093, 5.58, 22.448], [9.456, 5.585, 23.927], [6.652, 9.075, 23.976], [3.274, 5.643, 16.688], [1.4, 2.08, 23.983], [5.508, 0.327, 23.56], [4.26, 3.829, 21.976], [8.468, 9.039, 20.269], [8.373, 5.498, 20.267], [6.978, 3.828, 22.169], [4.564, 7.584, 19.901], [5.506, 7.327, 23.554], [3.139, 2.078, 20.395], [5.507, 3.828, 23.561], [8.095, 2.079, 22.453], [8.061, 4.113, 15.167], [2.984, 0.246, 18.274], [1.729, 3.83, 22.17], [3.24, 5.495, 20.227], [10.335, 2.443, 16.021], [9.507, 7.329, 21.964], [6.979, 0.329, 22.166], [5.937, 6.259, 19.699], [1.922, 0.643, 15.272], [6.73, 4.102, 13.711], [0.254, 3.83, 23.559], [4.725, 4.049, 16.826], [2.843, 5.582, 22.454], [1.399, 5.583, 23.977], [9.511, 0.334, 21.969], [4.639, 0.136, 15.5], [4.257, 7.328, 21.97], [6.652, 2.076, 23.98], [4.269, 0.293, 19.844], [0.586, 4.343, 17.784], [0.295, 10.387, 17.978], [9.626, 0.258, 19.742], [8.355, 2.191, 20.274], [0.257, 2.122, 19.432], [6.082, 5.728, 17.031], [4.972, 4.752, 14.881], [0.254, 7.33, 23.551], [5.617, 1.8, 19.731], [1.726, 7.33, 22.159], [4.209, 9.078, 23.926], [8.093, 9.079, 22.446], [7.193, 2.234, 18.574], [6.369, 8.4, 16.138], [6.977, 7.329, 22.158], [1.401, 9.077, 23.976], [9.686, 7.31, 19.84], [9.458, 9.081, 23.921], [4.207, 5.583, 23.931], [9.964, 9.207, 15.361], [8.313, 6.104, 11.664], [0.518, 6.648, 11.771], [2.762, 4.266, 14.056], [8.15, 0.458, 18.272], [5.943, 2.229, 16.831], [3.488, 9.893, 13.317], [8.298, 7.013, 18.269], [5.486, 9.263, 19.465], [5.93, 2.3, 14.074], [8.399, 4.064, 18.137], [0.823, 7.468, 14.637], [7.141, 5.593, 18.588], [8.256, 8.948, 16.859], [10.092, 0.788, 14.433], [9.73, 6.588, 15.827], [4.785, 7.058, 15.513], [1.586, 1.979, 17.431], [0.675, 7.346, 18.227], [2.895, 6.463, 14.031], [6.08, 1.167, 15.37], [8.528, 8.44, 12.449], [1.001, 9.507, 12.991], [7.64, 0.371, 15.498], [0.414, 9.079, 20.149]]}, "structure_after_r2SCAN": {"cell_angstrom": [10.5, 10.5, 29.0], "elements": "O O Si O O O O Si Si O O Si O O O Si O O Si Si Si O O Si O O O Si O O Si Si O O O O O Si Si O O O Si Si O O Si O O Si O O O O O O O O O Si O Si Si O O O O Si Si O O Si Hf O O O Hf Hf O O O Hf O Hf O Hf Hf O O Hf Hf O O O O Hf O O O O Hf Hf O Hf Hf O O O O O O O O O Hf Hf Hf Hf O O O O O Hf O O Hf O O O O Hf O O O Hf Hf O O O Hf O O O O O Th O O O O O O O Th Ge Th Th O Th Th O O Ge O O O O", "tags": "100010111010110001101101111100110011101101010001000101011110010100001000112212121111212222222122211212122112112211121222122111111112122211221221111111111111111111111111", "positions_angstrom": [[9.498, 2.107, 10.566], [0.514, 7.755, 7.815], [7.578, 5.099, 5.853], [5.448, 2.96, 7.208], [10.048, 10.01, 10.615], [6.96, 9.418, 5.636], [10.313, 4.396, 11.134], [9.663, 3.085, 11.853], [2.646, 0.5, 9.339], [1.35, 4.02, 5.269], [0.218, 2.55, 12.938], [0.034, 3.964, 6.253], [1.264, 1.321, 9.443], [8.75, 0.595, 12.704], [3.249, 5.728, 5.499], [6.077, 6.374, 8.107], [7.47, 6.648, 5.28], [9.738, 6.257, 9.408], [10.245, 0.932, 9.841], [3.808, 7.034, 6.263], [4.213, 4.869, 10.873], [7.054, 6.502, 13.824], [5.039, 7.69, 5.435], [7.567, 7.266, 12.536], [8.185, 3.504, 12.277], [5.345, 8.898, 9.57], [4.372, 3.93, 9.528], [5.5, 7.475, 10.474], [6.71, 7.757, 7.54], [0.316, 5.029, 7.445], [6.545, 9.91, 9.268], [2.492, 9.544, 12.145], [4.504, 6.445, 7.637], [2.979, 3.756, 7.34], [0.994, 5.008, 14.769], [2.978, 10.528, 10.854], [3.019, 8.931, 15.812], [4.164, 3.02, 8.164], [9.806, 5.892, 10.987], [3.804, 7.554, 18.098], [4.05, 3.232, 5.016], [1.862, 6.278, 9.413], [5.555, 2.891, 5.601], [3.416, 10.259, 14.886], [9.461, 0.794, 8.447], [3.743, 1.508, 8.573], [9.966, 0.881, 6.918], [7.519, 10.082, 10.459], [0.534, 10.145, 6.605], [2.902, 4.169, 5.749], [2.411, 9.718, 8.345], [6.482, 6.475, 9.639], [6.595, 4.036, 5.089], [5.156, 4.481, 12.076], [0.008, 2.388, 6.641], [0.892, 5.814, 19.756], [6.175, 7.846, 11.843], [4.24, 6.49, 10.444], [2.646, 8.07, 11.425], [0.559, 6.25, 8.456], [9.084, 4.483, 5.688], [8.769, 9.943, 11.653], [1.488, 8.949, 7.259], [2.676, 5.106, 11.513], [8.576, 0.774, 6.108], [6.12, 1.372, 5.426], [6.996, 5.216, 7.389], [7.029, 0.372, 6.362], [2.045, 6.613, 11.031], [2.605, 8.134, 6.373], [6.599, 0.377, 7.987], [6.583, 7.89, 5.916], [2.498, 5.772, 18.275], [3.52, 9.236, 20.09], [7.146, 5.72, 23.732], [2.227, 0.472, 21.926], [10.307, 4.049, 19.522], [3.338, 9.219, 22.208], [3.769, 3.921, 18.135], [10.004, 3.971, 21.727], [3.585, 3.073, 15.727], [4.907, 3.812, 19.762], [6.489, 4.059, 18.486], [9.9, 4.454, 15.99], [4.704, 2.222, 23.696], [2.355, 9.177, 18.243], [0.752, 0.469, 23.313], [4.757, 0.473, 21.732], [9.952, 2.222, 23.687], [3.341, 2.222, 22.216], [8.588, 5.72, 22.204], [9.951, 5.725, 23.683], [7.148, 9.215, 23.732], [3.362, 5.677, 16.377], [1.895, 2.22, 23.74], [6.003, 0.466, 23.317], [4.754, 3.969, 21.732], [8.963, 9.2, 20.044], [8.802, 5.558, 20.034], [7.473, 3.968, 21.925], [5.042, 7.689, 19.668], [6.001, 7.467, 23.31], [3.669, 2.228, 20.144], [6.002, 3.968, 23.318], [8.59, 2.219, 22.21], [8.232, 4.069, 15.019], [3.548, 0.381, 18.015], [2.224, 3.97, 21.926], [3.654, 5.637, 20.031], [10.631, 2.456, 15.967], [10.002, 7.469, 21.721], [7.474, 0.468, 21.922], [6.28, 6.179, 19.688], [2.201, 0.803, 15.102], [6.906, 4.224, 13.569], [0.749, 3.97, 23.315], [5.174, 4.061, 16.62], [3.338, 5.722, 22.21], [1.894, 5.722, 23.734], [10.006, 0.474, 21.725], [4.905, 0.261, 15.28], [4.752, 7.467, 21.726], [7.147, 2.216, 23.736], [4.773, 0.419, 19.61], [1.032, 4.366, 17.696], [0.907, 10.586, 17.769], [10.209, 0.357, 19.499], [8.81, 2.38, 20.044], [0.74, 2.224, 19.333], [6.301, 5.91, 16.974], [5.228, 4.898, 14.773], [0.749, 7.469, 23.307], [6.126, 1.895, 19.497], [2.221, 7.47, 21.915], [4.704, 9.218, 23.682], [8.588, 9.219, 22.202], [7.706, 2.324, 18.363], [6.446, 8.628, 16.049], [7.472, 7.469, 21.915], [1.896, 9.217, 23.732], [10.111, 7.46, 19.618], [9.953, 9.22, 23.678], [4.702, 5.722, 23.688], [10.133, 9.219, 15.406], [8.363, 6.182, 11.628], [0.534, 6.74, 11.676], [3.001, 4.475, 14.068], [8.714, 0.59, 18.078], [6.304, 2.289, 16.67], [3.616, 9.762, 13.317], [8.57, 7.179, 18.198], [5.992, 9.345, 19.187], [6.121, 2.41, 13.927], [8.888, 4.14, 17.892], [1.017, 7.392, 15.141], [7.501, 5.71, 18.476], [8.337, 9.094, 16.797], [10.369, 0.79, 14.354], [9.736, 6.473, 15.892], [4.933, 7.203, 15.533], [2.016, 2.131, 17.28], [1.242, 7.446, 17.631], [3.059, 6.665, 13.997], [6.349, 1.256, 15.185], [8.561, 8.547, 12.444], [1.09, 9.761, 12.896], [7.883, 0.452, 15.376], [0.921, 9.069, 19.713]]}, "run_times": ["melt and quench of 2 cells with the learned potential PET-MAD, 64 runs (168 atoms): 3,576 to 6,918 s each on 4 vCPUs (AMD EPYC, Intel Xeon).", "r²SCAN relaxation, 127 runs (168 atoms): 183 to 1,219 s each on 16 vCPUs (AMD EPYC, Intel Xeon).", "HSE06 single point, 4 runs (168 atoms): 518 to 1,259 s each on 16 vCPUs (AMD EPYC, Intel Xeon)."]}